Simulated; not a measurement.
{"film": "Ir", "face": "Ir(111)", "precursor": "Ir(Me-amd)(CO)2", "co_reactants": ["O2", "NH3"], "abbreviations": {"HMe-amd": "N,N'-dimethylacetamidine, C4H10N2", "Me-amd": "N,N'-dimethylacetamidinate, C4H9N2"}, "about": "A calculated cycle of thermal atomic layer deposition (ALD), in growth on one face of the film itself, so it says nothing of nucleation on another material. Its values are calculated, and use a measurement only where they say so. The precursor and the process may never have been tried, and volatility wasn't calculated. * marks an adsorbed species, (g) a gas and (s) a solid. Formulas show which atoms are joined, and no multiple bonds.", "caveat": "In rev-vdW-DF2's tests of this slab with Cl, CO and an adatom, a finer k-mesh than the energies' moved an energy of adsorption by up to 0.02 eV (1.0%), a wider cell (where the site was the same) by 0.05 eV (2.3%), and more held layers by 0.06 eV (2.9%), where the percentages are of those energies' mean size.", "series": ["Thermal ALD on Ir(111) with O2 and then NH3, in which the metal's precursor changes", "Thermal ALD on Ir(111) from Ir(Me-amd)(CO)2, in which the co-reactant changes", "Thermal ALD from Ir(Me-amd)(CO)2 and O2 and then NH3, in which the film or its face changes"], "conditions": "Ir(Me-amd)(CO)2 at 10 Pa for 2 s, then O2 at 100 Pa for 10 s, then NH3 at 100 Pa for 10 s, each followed by 5 s in vacuum.", "method": {"slab": "The slab was cut from the crystal at rev-vdW-DF2's lattice (a = 3.859 Å), and is 11.1 Å thick, with its lowest 67% of atoms held.", "dft": "Plane-wave PAW DFT in our DFT code. Each adsorbed fragment and each step was calculated alone on a slab about 11 to 14 Å wide. Learned potentials proposed poses and paths, and rev-vdW-DF2 gave the structures and the adsorbates' harmonic vibrations. r²SCAN+rVV10, optB88-vdW and RPBE are single points on those. optB88-vdW is close kin to rev-vdW-DF2, so their agreement shows little. RPBE has no dispersion, and can leave a molecule unbound on those structures, which acts as a false barrier to its landing, so its kinetics means little for bulky precursors.", "network": "The steps were listed by rule: the loss of each ligand, the scissions of small fragments, chosen transfers of H and of ligands, and the ways to volatile products. A step outside that list may be faster. A metal complex or silane that any of our cycles doses is taken only in the pose in which it lands, even where a step makes it on the face. Some have a form that is lower by 0.2 to about 2 eV, so such a step can be far too slow. A larger ligand breaks down only by the one or two routes that a rough search with the learned potential PET-MAD found easiest, and takes H in one order. That choice matters: for one Ru precursor, adding other cycles' carbon fragments cut the growth 7 to 600 times, and the precursor's own deposition thousands of times.", "rates": "Harmonic transition-state theory, on the adsorbates' own modes less a saddle's lowest, with those under 50 cm⁻¹ raised to that, and ideal gases with their full entropy. There's no tunnelling, and equivalent paths count once. Diffusion and a molecule's landing in its adsorbed state are assumed to have no barrier. An atom joins or leaves a solid, with no barrier, as a bare adatom. On a flat face a lone one usually lies well above the solid, so the last ligand may leave more easily at a real step or island. A metal atom can also do so with one of the face's O, as at a kink, and in a further run with one halogen. Either can give etching, which may or may not be real. Where DFT's layers of a compound film's own elements, or of Al or Zn, gather into islands, atoms also pass straight between those and the solids, which can speed etching as well as growth, though a step's values are a lone adatom's. Other atoms first have to leave theirs.", "simulation": "Our own mean-field rate equations, with 15 sites a nm² and nothing fitted to measurements, ran from the clean face for up to 100 cycles. Residues can go on building up for thousands, so even a growth that isn't marked as still changing may later fall, or stop. By-products never return, one with a metal, Si or B but no C or H leaves no faster than its vapour pressure in that functional allows (where it isn't also a reactant, and the calculated solids and 100 Pa of O2 can make it up; RPBE's is often many powers of ten above the others', and can give false etching), and the face keeps its structure. In a cycle, residues stay on top and block the face, and a solid that their chemical potentials favour is only noted. The precursor was also run by itself, on the steps that all its cycles on this face share, and once more with its metal's carbides, nitrides, oxides and phosphides free to grow and one atomic layer of the film within reach. Any carbon of its own can also become graphite, with no barrier, in a third such run, and in no other. In those three its own O, and its N except on a nitride, are crowded as its other fragments are. No other solid has a surface of its own, so the model can miss the growth of an oxide that ends a real window. The cycles ended sooner only where they repeated exactly, or were very slow to integrate. Any others are marked as still changing if their deposit varied by over 5% plus 0.005 atoms a nm² in the last 30, unless they swing. A swing's mean can depend on the time steps. Bare foreign adatoms that are under 1e-20 a site name no solid, unless the face also holds islands of them, or bare carbon chains.", "crowding": "A fragment's binding weakens as in DFT's layers of it, or of one with the same two or more atoms other than H, and steeply beyond the densest, which a small cell can make too sharp for a large ligand. Any other, and NH3, is raised by the layer's spreading pressure times its van der Waals footprint, and if it's volatile by at most its binding. Any attraction in DFT's layers is left out, unless single atoms gather into islands. A gas with a calculated vapour pressure counts as volatile above 1e-4 Pa, a sharp switch that can itself start or stop the growth. Only this cycle's own layers lend their curves, so another cycle on this face may crowd the same fragment differently. A molecule that may lie on top of the layer takes almost no room, so one that evaporates slowly can pile up past a layer. A metal complex's saddle is raised as its reactants are, and any other by the mean of its two sides. There are no hydrogen bonds between unlike species, so NH3 and H2O are hindered too much. In 5678 of our rev-vdW-DF2 calculations of a fragment or a saddle in a layer of another, made after this rule was chosen, the mean rise was 0.52 eV, and 0.80 eV by this rule, whose mean error was 0.50 eV (77% of the rises' mean size). 40% of those layers were of O, CO, Cl or F, and 75% on pure metals. A full layer can jam, since a step's products need their whole size in it, which can give a false lack of growth. Growth can be very sensitive to those sizes: making one residue 7% smaller cut one cycle's a hundredfold, and giving fragments that differ only in H their own sizes, in place of one, moved some onsets by over 200 K, in several functionals alike. The model also assumes that H crowds only H, that bare metal atoms crowd only each other, that a co-reactant's own O, N, halogen, Si, B, Al or Zn species crowd only each other (but for O beside a halide or oxide precursor), and that all the rest crowd each other. In DFT's layers those groups do crowd each other. The assumption stands in for a real layer's defects and for reactions on top of it, so the groups' amounts can add up to more than a real face holds. One further run has a single group. Where a layer was calculated in two cells, and its lone fragment binds more strongly in the wider one than in the narrower, that gain is left out, as is any smaller repulsion."}, "checks_against_measurements": ["This model missed our pass mark against published processes (70% of each outcome right, and temperatures within 50 K, better than guessing their median and 75% in order). So did an earlier version, whose cases guided its changes. It ran at its own doses, on flat faces, and is fitted to no case, but wasn't built blind to any. Growth counted, self-limited or not, at any temperature that the paper tried, unless one foreign solid stayed favoured. The figures are rev-vdW-DF2's. Its new cases are too few for a pass. Of 6 processes that grew the metal, it grew it in 3, but all of those are just old cases with one more dose. In 6 that grew an oxide or a nitride, it grew no metal, but nothing else either. For 7 precursors, its temperatures of decomposition were a mean 219 K from the published ones (42% of the absolute temperature; +162 K with its sign), or 120 K (23%; +40 K) if their carbon can become graphite, against 85 K for guessing their median. Many of the published ones are only upper bounds, and one is disputed. On the old cases, which are no test of the changes, it grew the metal in 19 of the 24 that did (RPBE in 4, and rev-vdW-DF2 in 2 if every adsorbate crowds every other), and wrongly in 3 of the 11 that didn't. It was off by 78 K (16%; +58 K) in 18 lowest reported temperatures of growth, against 47 K for guessing, and by 267 K (50%; +255 K) in 8 of decomposition, or 126 K (24%; +37 K) with graphite, against 86 K. Temperatures outside 50 to 650 °C count as those ends, and without graphite 9 of the 15 precursors didn't decompose below 650 °C. Most of the processes that grew the metal burn the ligands of Ru, Rh or Ir, and none confirms the model's growth from a chloride, or of a silicide or an aluminide.", "Against the tabulated enthalpies of 26 whole reactions of 12 precursors (halides, carbonyls and RuO₄), for each molecule of precursor, the mean absolute error was 1.57 eV (47% of the mean size) in rev-vdW-DF2, 1.59 (47%) in r²SCAN+rVV10, 1.94 (57%) in optB88-vdW and 1.76 (52%) in RPBE. Every one was too far uphill in every method, so the methods' spread doesn't show this error. VASP repeated three of them in all but RPBE, and was a further 0.05 to 0.36 eV uphill (2% to 13% of the error). In rev-vdW-DF2, 93 differences between them of over 0.3 eV (5.1 on average) were 15% off, and 95% had the right sign. So rev-vdW-DF2 missed our pass mark (0.5 eV and 15%). For 3 that burn two precursors' ligands, the mean absolute error was 5.53 eV (8.9% of the mean size) in rev-vdW-DF2, 4.46 (7.1%) in r²SCAN+rVV10, 5.67 (9.1%) in optB88-vdW and 4.88 (7.8%) in RPBE. So rev-vdW-DF2 missed our pass mark (the same).", "Against 15 barriers of small molecules on Ru, Rh, Ir and NiAl, derived from measurements (three are those of functionals that match molecular beams, one of them RPBE), the mean absolute error was 0.41 eV (46% of the mean size) in rev-vdW-DF2, 0.50 (55%) in r²SCAN+rVV10, 0.35 (39%) in optB88-vdW and 0.16 (18%) in RPBE. On average rev-vdW-DF2 put the 7 from the gas 0.56 eV (77%) too low, the 5 splittings on the surface 0.29 eV (31%) too low and the 3 recombinations 0.28 eV (22%) too high. In rev-vdW-DF2, 29 differences between them of over 0.2 eV (0.87 on average) were 58% off, and 86% had the right sign. So rev-vdW-DF2 missed our pass mark (0.2 eV and 25%, with differences under 50% off and 85% right in sign). RPBE met it. Trends between faces are barely tested. No measured case had a halogen, a precursor or a large ligand, or was on Mo or a silicide.", "Against 9 binding energies of H, O and small molecules on Ru, Rh and Ir, derived from measurements, the mean absolute error was 0.33 eV (29% of the mean size) in rev-vdW-DF2, 0.49 (43%) in r²SCAN+rVV10, 0.33 (29%) in optB88-vdW and 0.29 (25%) in RPBE. In rev-vdW-DF2, all of them were too strong. RPBE's error is mostly that of NH₃ and two alkanes, which it binds too weakly or not at all. In rev-vdW-DF2, 7 differences between them of over 0.2 eV (0.61 on average) were 25% off, and 100% had the right sign. So rev-vdW-DF2 missed our pass mark (0.2 eV and 25%, with differences under 50% off and 85% right in sign). Trends between faces are barely tested. No measured case had a halogen, a precursor or a large ligand, or was on Mo or a compound."], "this_network": {"fragments": 106, "steps": {"with a saddle": 201, "with no saddle on their lowest proposed path": 1, "with an estimated top": 2, "left out for want of a value": 1}, "layers": 17, "left_out": ["CH3CH* + O* → CH3C* + OH*"]}, "how_steps_are_given": "Each functional's list is the reaction energy and the barrier (electronic, in eV), and log10 of the rate constant per second at 200, 300 and 400 °C. All are for the bare face, and count from reactants that lie apart, so crowding changes them. A rate is the constant times each reactant's coverage, and a landing's is for one site at its dose's pressure. The bonds and the prefactor are rev-vdW-DF2's, and the prefactor goes with the electronic barrier at 300 °C. The lists of fastest steps rank only scissions, chosen transfers and desorption, and not additions or most other reverse steps, which may be faster.", "cycle": {"simulation": "rev-vdW-DF2's at 275 °C", "outcome": "growth; the deposit rises steeply with a longer dose of Ir(Me-amd)(CO)2, to several layers", "its last cycle's balance for each Ir atom, to two figures, without traces but with side reactions, which an endless supply of gas can make huge": "Ir(Me-amd)(CO)2(g) + 0.65 O2(g) + 0.68 NH3(g) → Ir(s) + 0.51 CH3NC(CH3)NCH2(g) + 0.49 CH3CN(g) + 0.15 CO2(g) + 0.84 HCN(g) + 2 CO(g) + 1.5 H2(g) + 0.1 N2(g) + 0.13 NO(g) + 0.88 H2O(g)", "doubt": "For its gases to leave at 275 °C, the model's crowding has to weaken their binding: CH3NC(CH3)NCH2's by at least 1.0 eV. On a real face they may stay, or react in another way.", "route": "One closed route along that cycle's net flows, for one unit of Ir. Others run beside it, so its net reaction needn't be the balance. On balance this route takes up no O2 and NH3.", "net": {"reaction": "Ir(Me-amd)(CO)2(g) → Ir(s) + CH3NC(CH3)NCH2(g) + 2 CO(g) + 1/2 H2(g)", "electronic energy, and free energy at 200, 300 and 400 °C with each gas at 1 bar, in eV": {"rev-vdW-DF2": [2.55, 0.64, 0.3, -0.04], "r²SCAN+rVV10": [2.72, 0.8, 0.46, 0.12], "optB88-vdW": [2.55, 0.63, 0.29, -0.05], "RPBE": [2.53, 0.61, 0.27, -0.07]}, "agreement": "The functionals agree on the sign at 300 °C, where they differ by up to 0.19 eV, or 58% of its mean size.", "by_other_methods": {"about": "Enthalpy at 298 K, partly from measurement. The gases and the solid's free atoms are in each method, in Gaussians, with rev-vdW-DF2's vibrations. The atoms condense by their elements' measured enthalpies of sublimation (CRC Handbook, 2000), and a compound forms from its elements in rev-vdW-DF2. It has no spin–orbit coupling, whose lowering of a heavy atom would put deposition further downhill. No rate or simulation uses it. Against the tabulated enthalpies of 12 reductions of gaseous halides and oxides by H₂, the mean absolute error was 0.46 eV (20% of the mean size) in ωB97M-V, 0.55 (23%) in ωB97M(2) and 0.35 (15%) in CCSD(T). So ωB97M-V missed our pass mark (0.5 eV and 15%). On the 26 reactions by which the slabs' methods were checked, the mean absolute error was 0.72 eV (21% of the mean size) in ωB97M-V, 0.85 (25%) in ωB97M(2) and 0.32 (9.4%) in CCSD(T). On the 3 that burn ligands, the mean absolute error was 1.68 eV (2.7% of the mean size) in ωB97M-V, 1.68 (2.7%) in ωB97M(2) and 0.32 (2.1%) in CCSD(T) (on the 1 that gave a value). No scored case had Rh or Ir.", "enthalpy_at_25_°C_eV": {"CCSD(T)": 2.01, "ωB97M-V": 1.7, "ωB97M(2)": 2.52}}}, "doses": [{"dose": "Ir(Me-amd)(CO)2", "sum": "Ir(Me-amd)(CO)2(g) → Ir(s) + CH3NC(CH3)NCH2(g) + 2 CO(g) + 1/2 H2(g)", "steps": [{"step": "Ir(Me-amd)(CO)2(g) → Ir(Me-amd)(CO)2*", "rev-vdW-DF2": [-3.39, 0.0, 3.6, 3.6, 3.6], "r²SCAN+rVV10": [-3.96, 0.0, 3.6, 3.6, 3.6], "optB88-vdW": [-3.36, 0.0, 3.6, 3.6, 3.6], "RPBE": [-1.46, 0.0, 3.6, 3.6, 3.6]}, {"step": "Ir(Me-amd)(CO)2* → Ir(CO)2* + Me-amd*", "note": "Its top is the highest of several saddles.", "rev-vdW-DF2": [-0.12, 0.31, 7.0, 7.6, 8.0], "r²SCAN+rVV10": [-0.17, 0.24, 7.7, 8.2, 8.5], "optB88-vdW": [-0.16, 0.33, 6.8, 7.4, 7.9], "RPBE": [-0.07, 0.81, 1.7, 3.2, 4.3], "bonds_at_the_saddle": "Ir–N 2.21 Å", "log10_prefactor": 10.3}, {"step": "Me-amd* → CH3NC(CH3)NCH2* + H*", "rev-vdW-DF2": [-0.35, 0.68, 7.0, 8.0, 8.8], "r²SCAN+rVV10": [-0.44, 0.63, 7.5, 8.5, 9.2], "optB88-vdW": [-0.25, 0.82, 5.5, 6.8, 7.7], "RPBE": [-0.11, 0.92, 4.4, 5.9, 7.0], "bonds_at_the_saddle": "C–H 1.41 Å", "log10_prefactor": 14.0}, {"step": "CH3NC(CH3)NCH2* → CH3NC(CH3)NCH2(g)", "rev-vdW-DF2": [3.32, 3.32, -14.9, -9.0, -4.8], "r²SCAN+rVV10": [3.77, 3.77, -19.8, -13.0, -8.2], "optB88-vdW": [3.23, 3.23, -13.9, -8.1, -4.1], "RPBE": [1.62, 1.62, 3.2, 6.0, 8.0], "log10_prefactor": 20.2}, {"step": "Ir(CO)2* → Ir(CO)* + CO*", "rev-vdW-DF2": [-0.04, 0.29, 9.3, 9.8, 10.2], "r²SCAN+rVV10": [-0.11, 0.22, 10.0, 10.4, 10.7], "optB88-vdW": [-0.03, 0.3, 9.2, 9.7, 10.1], "RPBE": [0.04, 0.43, 7.8, 8.6, 9.2], "bonds_at_the_saddle": "Ir–C 2.98 Å", "log10_prefactor": 12.4}, {"step": "Ir(CO)* → Ir* + CO*", "rev-vdW-DF2": [0.11, 0.48, 7.4, 8.2, 8.8], "r²SCAN+rVV10": [0.08, 0.45, 7.6, 8.4, 9.0], "optB88-vdW": [0.12, 0.52, 6.9, 7.9, 8.5], "RPBE": [0.26, 0.73, 4.7, 6.0, 7.0], "bonds_at_the_saddle": "Ir–C 2.27 Å", "log10_prefactor": 12.4}, {"step": "CO* → CO(g)", "times": "2", "rev-vdW-DF2": [2.18, 2.18, -6.5, -2.7, 0.0], "r²SCAN+rVV10": [2.43, 2.43, -9.2, -4.8, -1.8], "optB88-vdW": [2.13, 2.13, -6.0, -2.3, 0.4], "RPBE": [1.8, 1.8, -2.5, 0.7, 2.9], "log10_prefactor": 16.5}, {"step": "2 H* → H2*", "times": "1/2", "rev-vdW-DF2": [0.96, 1.01, 4.0, 6.0, 7.3], "r²SCAN+rVV10": [1.18, 1.19, 2.2, 4.4, 6.0], "optB88-vdW": [0.88, 0.95, 4.7, 6.5, 7.8], "RPBE": [0.77, 0.93, 4.9, 6.7, 7.9], "bonds_at_the_saddle": "H–H 0.76 Å", "log10_prefactor": 14.9}, {"step": "H2* → H2(g)", "times": "1/2", "rev-vdW-DF2": [0.05, 0.05, 11.1, 11.0, 11.0], "r²SCAN+rVV10": [0.06, 0.06, 11.0, 10.9, 10.9], "optB88-vdW": [0.06, 0.06, 11.0, 10.9, 10.9], "RPBE": [-0.02, 0.0, 11.8, 11.6, 11.5], "log10_prefactor": 11.4}, {"step": "Ir* → Ir(s)", "reaction_energy_eV": {"rev-vdW-DF2": -1.83, "r²SCAN+rVV10": -1.93, "optB88-vdW": -1.73, "RPBE": -1.72}}]}]}, "competing_reactions": {"fastest_steps_of_each_reactant_and_ligand": {"Ir(Me-amd)(CO)2*": [{"step": "Ir(Me-amd)(CO)2* → Ir(Me-amd)(CO)* + CO*", "rev-vdW-DF2": [-0.36, 0.07, 8.9, 9.0, 9.0], "r²SCAN+rVV10": [-0.52, 0.0, 10.0, 9.9, 9.8], "optB88-vdW": [-0.37, 0.14, 8.1, 8.3, 8.4], "RPBE": [0.11, 0.82, 0.9, 2.3, 3.4], "bonds_at_the_saddle": "Ir–C 2.39 Å", "log10_prefactor": 9.5}, {"step": "Ir(Me-amd)(CO)2* → Ir(CO)2* + Me-amd*", "values": "as above"}, {"step": "Ir(Me-amd)(CO)2* → Ir(CH3NC(CH3)NCH2)(CO)2* + H*", "rev-vdW-DF2": [-0.35, 0.47, 6.1, 6.7, 7.1], "r²SCAN+rVV10": [-0.49, 0.4, 6.9, 7.3, 7.6], "optB88-vdW": [-0.21, 0.52, 5.6, 6.3, 6.8], "RPBE": [0.4, 1.27, -2.5, -0.4, 1.1], "bonds_at_the_saddle": "C–H 1.64 Å", "log10_prefactor": 10.8}, {"step": "Ir(Me-amd)(CO)2* → Ir(Me-amd)(CO)2(g)", "rev-vdW-DF2": [3.39, 3.39, -16.7, -10.5, -6.2], "r²SCAN+rVV10": [3.96, 3.96, -22.7, -15.5, -10.4], "optB88-vdW": [3.36, 3.36, -16.3, -10.2, -6.0], "RPBE": [1.46, 1.46, 3.9, 6.5, 8.3], "log10_prefactor": 19.3}], "O2*": [{"step": "O2* → 2 O*", "rev-vdW-DF2": [-2.37, 0.13, 11.9, 12.1, 12.3], "r²SCAN+rVV10": [-2.57, 0.22, 10.9, 11.3, 11.6], "optB88-vdW": [-2.37, 0.1, 12.2, 12.4, 12.5], "RPBE": [-2.16, 0.13, 11.8, 12.1, 12.2], "bonds_at_the_saddle": "O–O 1.68 Å", "log10_prefactor": 13.2}, {"step": "O2* → O2(g)", "rev-vdW-DF2": [1.59, 1.59, 0.3, 3.2, 5.1], "r²SCAN+rVV10": [1.55, 1.55, 0.8, 3.6, 5.5], "optB88-vdW": [1.61, 1.61, 0.2, 3.0, 5.0], "RPBE": [0.87, 0.87, 8.0, 9.5, 10.5], "log10_prefactor": 17.2}], "NH3*": [{"step": "NH3* → NH3(g)", "rev-vdW-DF2": [1.3, 1.3, 2.8, 4.9, 6.5], "r²SCAN+rVV10": [1.48, 1.48, 0.9, 3.4, 5.2], "optB88-vdW": [1.28, 1.28, 3.1, 5.2, 6.7], "RPBE": [0.74, 0.74, 8.8, 9.9, 10.7], "log10_prefactor": 16.4}, {"step": "NH3* + O* → NH2* + OH*", "rev-vdW-DF2": [0.56, 1.03, 2.9, 4.5, 5.7], "r²SCAN+rVV10": [0.54, 1.13, 1.8, 3.6, 4.9], "optB88-vdW": [0.59, 1.02, 3.0, 4.6, 5.8], "RPBE": [0.64, 0.96, 3.6, 5.1, 6.2], "bonds_at_the_saddle": "N–H 1.41 Å, H–O 1.12 Å", "log10_prefactor": 13.6}, {"step": "Me-amd* + NH3* → HMe-amd* + NH2*", "rev-vdW-DF2": [0.44, 0.85, 3.0, 4.3, 5.2], "r²SCAN+rVV10": [0.42, 0.9, 2.5, 3.9, 4.8], "optB88-vdW": [0.54, 0.93, 2.2, 3.6, 4.6], "RPBE": [0.88, 1.29, -1.6, 0.4, 1.9], "bonds_at_the_saddle": "N–H 1.40 Å, N–H 1.24 Å", "log10_prefactor": 11.8}, {"step": "NH3* → NH2* + H*", "rev-vdW-DF2": [0.3, 1.32, 0.7, 2.7, 4.2], "r²SCAN+rVV10": [0.25, 1.41, -0.3, 2.0, 3.6], "optB88-vdW": [0.33, 1.33, 0.5, 2.6, 4.1], "RPBE": [0.44, 1.38, 0.0, 2.2, 3.8], "bonds_at_the_saddle": "N–H 1.66 Å", "log10_prefactor": 14.3}], "Me-amd*": [{"step": "Me-amd* → CH3NC(CH3)NCH2* + H*", "values": "as above"}, {"step": "Me-amd* + NH3* → HMe-amd* + NH2*", "values": "as above"}, {"step": "Me-amd* + O* → CH3NC(CH3)NCH2* + OH*", "rev-vdW-DF2": [-0.09, 1.26, 0.3, 2.4, 3.9], "r²SCAN+rVV10": [-0.15, 1.33, -0.5, 1.8, 3.4], "optB88-vdW": [0.0, 1.31, -0.3, 2.0, 3.5], "RPBE": [0.09, 1.38, -1.0, 1.3, 3.0], "bonds_at_the_saddle": "C–H 1.53 Å, H–O 1.10 Å", "log10_prefactor": 13.5}], "CO*": [{"step": "CO* → CO(g)", "values": "as above"}, {"step": "CO* → C* + O*", "rev-vdW-DF2": [1.25, 3.12, -20.5, -14.8, -10.8], "r²SCAN+rVV10": [1.18, 3.24, -21.8, -15.9, -11.8], "optB88-vdW": [1.36, 3.23, -21.7, -15.8, -11.7], "RPBE": [1.66, 3.49, -24.5, -18.1, -13.6], "bonds_at_the_saddle": "C–O 1.82 Å", "log10_prefactor": 12.6}]}, "the_precursor_alone": {"about": "One dose and purge of the precursor on the clean face at 400 °C, in rev-vdW-DF2's simulation.", "gases_given_off_less_taken_up_per_nm2": {"CO(g)": 350, "Ir(Me-amd)(CO)2(g)": -180, "H2(g)": 150, "CH3NC(CH3)NCH2(g)": 140, "HCN(g)": 39, "CH3CN(g)": 38, "C2H2(g)": 16}, "left_on_each_nm2": {"C*": 3.0, "CH*": 1.3, "C2*": 1.0, "CHC*": 0.31}, "one_of_its_routes": "Ir(Me-amd)(CO)2(g) → Ir(s) + CH3NC(CH3)NCH2(g) + 2 CO(g) + 1/2 H2(g)", "steps": [{"step": "Ir(Me-amd)(CO)2(g) → Ir(Me-amd)(CO)2*", "values": "as above"}, {"step": "Ir(Me-amd)(CO)2* → Ir(Me-amd)(CO)* + CO*", "values": "as above"}, {"step": "Ir(Me-amd)(CO)* → Ir(Me-amd)* + CO*", "rev-vdW-DF2": [0.04, 0.57, 8.9, 9.9, 10.7], "r²SCAN+rVV10": [0.1, 0.67, 7.8, 9.1, 10.0], "optB88-vdW": [0.02, 0.54, 9.3, 10.3, 11.0], "RPBE": [-0.7, 0.0, 13.0, 13.1, 13.1], "bonds_at_the_saddle": "Ir–C 2.47 Å", "log10_prefactor": 15.0}, {"step": "Ir(Me-amd)* → Ir* + Me-amd*", "rev-vdW-DF2": [0.26, 0.58, 4.8, 5.9, 6.6], "r²SCAN+rVV10": [0.22, 0.55, 5.0, 6.0, 6.8], "optB88-vdW": [0.27, 0.55, 5.0, 6.0, 6.8], "RPBE": [0.82, 1.25, -2.4, -0.1, 1.6], "bonds_at_the_saddle": "Ir–N 2.60 Å", "log10_prefactor": 10.9}, {"step": "Me-amd* → CH3NC(CH3)NCH2* + H*", "values": "as above"}, {"step": "CH3NC(CH3)NCH2* → CH3NC(CH3)NCH2(g)", "values": "as above"}, {"step": "CO* → CO(g)", "times": "2", "values": "as above"}, {"step": "2 H* → H2*", "times": "1/2", "values": "as above"}, {"step": "H2* → H2(g)", "times": "1/2", "values": "as above"}, {"step": "Ir* → Ir(s)", "values": "as above"}]}, "by_thermodynamics": {"about": "Each reactant's most favourable overall reaction by itself or with the film, whatever its rate, among the calculated solids and this network's gases, by rev-vdW-DF2's free energy at 300 °C.", "Ir(Me-amd)(CO)2": {"reaction": "Ir(Me-amd)(CO)2(g) → Ir(s) + 11/4 C(s) + CO2(g) + N2(g) + 9/4 CH4(g)", "electronic energy, and free energy at 200, 300 and 400 °C with each gas at 1 bar, in eV": {"rev-vdW-DF2": [-2.71, -4.66, -5.02, -5.37], "r²SCAN+rVV10": [-2.84, -4.79, -5.15, -5.5], "optB88-vdW": [-2.67, -4.62, -4.98, -5.33], "RPBE": [-2.54, -4.49, -4.85, -5.2]}, "agreement": "The functionals agree on the sign at 300 °C, where they differ by up to 0.30 eV, or 6% of its mean size."}, "O2": {"reaction": "Ir(s) + O2(g) → IrO2(s)", "electronic energy, and free energy at 200, 300 and 400 °C with each gas at 1 bar, in eV": {"rev-vdW-DF2": [-2.81, -1.81, -1.61, -1.41], "r²SCAN+rVV10": [-2.98, -1.98, -1.78, -1.58], "optB88-vdW": [-3.06, -2.06, -1.87, -1.67], "RPBE": [-1.8, -0.8, -0.61, -0.41]}, "agreement": "The functionals agree on the sign at 300 °C, where they differ by up to 1.26 eV, or 86% of its mean size."}, "NH3": {"reaction": "NH3(g) → 3/2 H2(g) + 1/2 N2(g)", "electronic energy, and free energy at 200, 300 and 400 °C with each gas at 1 bar, in eV": {"rev-vdW-DF2": [0.84, -0.01, -0.12, -0.24], "r²SCAN+rVV10": [0.99, 0.14, 0.03, -0.09], "optB88-vdW": [0.77, -0.08, -0.19, -0.31], "RPBE": [0.8, -0.05, -0.16, -0.28]}, "agreement": "The functionals disagree on the sign at 300 °C, where they differ by up to 0.22 eV, or 176% of its mean size."}}, "decomposition_in_the_gas": {"method": "Single points in Gaussian bases in our DFT code, on PBE0-D3(BJ) structures, for the single steps that a search with the learned potential OrbMol-v2 found likeliest. Saddles have transition-state theory's rates, and bonds that break without one a ceiling, from rejoining at every collision. The rates are for 10 Pa of the vapour in 100 Pa of N2, and are forward ones alone, so less is lost where the products rejoin. Surfaces, chains and routes of several steps aren't counted, and can be far faster. Against 5 measured rates of silanes' and aluminium alkyls' eliminations at high pressure, the rates were off by a mean factor of 18.1 in ωB97M-V, 19.8 in PBE0-D3(BJ) and 86.0 in r²SCAN-D4. As free-energy barriers, in ωB97M-V, 8 differences between them of over 0.2 eV (0.68 on average) were 29% off, and 100% had the right sign. So ωB97M-V missed our pass mark (tenfold, with differences under 50% off and 85% right in sign). No transition metal's rate was checked, nor the slowing at low pressure. These rates aren't in the simulation.", "Ir(Me-amd)(CO)2": {"fastest_at_400_°C": "Ir(Me-amd)(CO)2 → Ir(Me-amd)(CO) + CO", "log10 of a ceiling on the calculated channels' forward rate per second at 200, 300 and 400 °C": {"ωB97M-V": [-10.6, -5.5, -1.9], "PBE0-D3(BJ)": [-13.8, -8.2, -4.2], "r²SCAN-D4": [-14.9, -9.1, -5.0], "ωB97M(2)": [-12.5, -7.1, -3.3], "CCSD(T)": [-11.4, -6.2, -2.5]}}, "O2": {"fastest_at_400_°C": "O2 → 2 O", "log10 of a ceiling on the calculated channels' forward rate per second at 200, 300 and 400 °C": {"ωB97M-V": [-48.3, -38.7, -32.0], "PBE0-D3(BJ)": [-49.1, -39.4, -32.5], "r²SCAN-D4": [-51.4, -41.2, -34.1], "ωB97M(2)": [-47.9, -38.4, -31.7], "CCSD(T)": [-45.8, -36.6, -30.2]}}, "NH3": {"fastest_at_400_°C": "NH3 → NH2 + H", "log10 of a ceiling on the calculated channels' forward rate per second at 200, 300 and 400 °C": {"ωB97M-V": [-38.2, -29.6, -23.6], "PBE0-D3(BJ)": [-36.8, -28.6, -22.7], "r²SCAN-D4": [-36.3, -28.1, -22.3], "ωB97M(2)": [-38.4, -29.8, -23.8], "CCSD(T)": [-37.9, -29.4, -23.5]}}}}, "simulated_growth": {"about": "Simulated every 25 °C. Growth is the metal's atoms a nm² in the last cycle, and counts from 0.15. It's unlimited, as in chemical vapour deposition, if it's over 30 or if a dose of the precursor by itself still deposits over a quarter as much after 200 to 1,900 s of it, on the shared steps, which lack any traps or routes that this cycle's add. That deposit may then still be changing, by tenfold or more. What one reactant deposits otherwise is named at about that share, and etching is a net loss of the metal. Such rates assume an endless supply of gas. Self-limited growth needn't be saturated, since the cycle may clear the residues that stop a reactant by itself. A window is where growth is self-limited, the metal's share of the deposit is within 9 at.% of the film's, the precursor doesn't go on depositing with its residues, and no foreign solid is named. One is named only if it's favoured at the end of every dose (in unlimited growth, of the precursor's), among the elements and the incomplete set of compounds, nearly all binary, that were calculated. The face also has to hold over one atom a nm² of each of its foreign elements, even if only in whole ligands, so a solid may be favoured within a window too. Of several, the one that gains most for each of its atoms is named, though another may be more stable. Where the cycles swing, and no solid passes that test in all of them, one that passes it in over half of them is named. Wherever growth passed those tests as self-limited, up to five cycles were also run with the precursor's dose 100 times as long, and likewise with that of any co-reactant with Al or Zn. The precursor's part of a deposit is its metal, and that co-reactant's is all the rest. Unless that part was then under 4.5 atoms a nm², or under 7.5 times the usual growth, whole runs followed with the dose 10 and 100 times as long, and one that swings gives its mean. A rise from one length to the next is steep if each usual dose's length adds over 0.15 atoms a nm², and over a quarter of the usual growth. Growth doesn't count as self-limited where that part passes 45 atoms a nm² (80 for the precursor on a metal, with a co-reactant of Si or B, or with one of Al or Zn where the precursor alone deposits under 0.15) with or after a steep rise, even if it then levels off. Where the hundredfold dose gave under 45, but over 13.5 and over 22.5 times the usual growth, a dose 1,000 times as long was run too, which counts only if its own rise is steep. All those runs start from the clean face, which a longer dose can poison sooner, so a rise can be missed. The amounts are given up to 400 °C, and not for the further runs. All four functionals put every checked deposition from a halide, a carbonyl or RuO4 too far uphill, by about half of its enthalpy's mean size, so a lack of growth, or etching, may be false even where they agree.", "doubt": "The precursor's carbon has no sink in the model's main runs, so any that stays shuts the face, and limits the growth by assumption. A lack of deposition by the precursor alone, or a window's upper end, is therefore no sign that it's stable. In the other limit, if its carbon can also become graphite with no barrier, which may be too easy, the precursor alone first goes on depositing at 175 °C in rev-vdW-DF2. Only bare C atoms and chains become graphite, so any other fragments can jam the face, and delay that by over 100 K. IrO2 or IrO3 leaves as fast as its vapour pressure in the model allows at 325 to 650 °C in rev-vdW-DF2; 500 to 650 °C in r²SCAN+rVV10; 325 to 650 °C in optB88-vdW. That rate is an upper bound, and the pressure can be several powers of ten off, so any etching, onset or end of growth there is unsure. Growth counts as self-limited at 300 °C in rev-vdW-DF2, but may not be saturated, since at up to 100 K less the deposit rises steeply with a longer dose. Up to 400 °C the film is etched as IrO3 in only some functionals (50 to 400 °C in RPBE), so that may be their error. At 50 °C that gas's vapour pressure is about 1e-21 Pa in rev-vdW-DF2, 1e-30 Pa in r²SCAN+rVV10, 1e-22 Pa in optB88-vdW and 1e2 Pa in RPBE. Whether rev-vdW-DF2 has a window rests on which adsorbates are assumed to crowd each other.", "rev-vdW-DF2": {"outcomes": {"50 °C": "no growth of Ir, with solid IrO2 favoured", "75 to 125 °C": "no growth of Ir, with solid C favoured", "150 to 200 °C": "self-limited growth, with solid C favoured", "225 to 275 °C": "growth; the deposit rises steeply with a longer dose of Ir(Me-amd)(CO)2, to several layers", "300 °C": "self-limited growth", "325 to 550 °C": "unlimited growth, with solid C favoured", "575 to 650 °C": "etching"}, "°C": [100, 150, 200, 250, 300, 350, 400], "Ir in a cycle": [0.12, 0.5, 3.1, 5.8, 23, 45, 180], "Ir from the precursor alone, with no sink for its carbon": [0.025, 0.022, 0.056, 0.21, 2.4, 26, 170], "Ir from the precursor alone, if its residues can form solids, and its carbon graphite, with no barrier": [0.025, 0.026, 0.55, 5.0, 35, 300, 1600], "atoms a nm² in a cycle with longer doses of Ir(Me-amd)(CO)2": {"150 °C": {"times as long": [1, 10, 100], "Ir": [0.5, 1.6, 8.8]}, "175 °C": {"times as long": [1, 10, 100], "Ir": [1.3, 3.8, 20]}, "200 °C": {"times as long": [1, 10, 100], "Ir": [3.1, 10, 40]}, "225 °C": {"times as long": [1, 10, 100], "Ir": [4.7, 15, 55]}, "250 °C": {"times as long": [1, 10, 100], "Ir": [5.8, 24, 64]}, "275 °C": {"times as long": [1, 10, 100], "Ir": [11, 40, 98]}, "300 °C": {"times as long": [1, 10, 100], "Ir": [23, 51, 240]}}, "still_changing_in_the_last_cycle": "125 °C", "earlier_cycles_that_did_grow_where_the_last_doesn't,_if_ten_or_more": {"125 °C": 40}, "C left in broken ligands by its first dose": [7.5, 12, 14, 8.9, 11, 11, 7.0], "at_125_°C_where_the_cycles_give_no_growth": {"left_on_each_nm2": {"O*": 11, "CN*": 7.6, "CNH*": 0.082, "N*": 0.076}, "most_limiting_step": "Ir(Me-amd)(CO)2* → Ir(CH3NC(CH3)NCH2)(CO)2* + H*, in the dose and purge of Ir(Me-amd)(CO)2. Its barrier on the bare face is 0.47 eV. Made ten times faster both ways, it raises the growth a few cycles later from 0.043 to 0.25, the most of 22 tried that pile up no residue. Over the last 20 of 200 more cycles the mean growth is 0.24 with that haste, and 0.031 without."}}, "r²SCAN+rVV10": {"outcomes": {"50 °C": "no growth of Ir, with solid C favoured", "75 °C": "no growth of Ir, with solid IrO2 favoured", "100 to 125 °C": "no growth of Ir, with solid C favoured", "150 °C": "self-limited growth, with solid C favoured", "175 to 325 °C": "self-limited growth", "350 to 650 °C": "unlimited growth, with solid C favoured"}, "°C": [100, 150, 200, 250, 300, 350, 400], "Ir in a cycle": [0.039, 0.42, 1.8, 3.9, 7.3, 15, 36], "Ir from the precursor alone, with no sink for its carbon": [0.0091, 0.0076, 0.072, 0.11, 0.45, 3.7, 28], "Ir from the precursor alone, if its residues can form solids, and its carbon graphite, with no barrier": [0.0091, 0.008, 0.12, 1.4, 6.5, 52, 450], "atoms a nm² in a cycle with longer doses of Ir(Me-amd)(CO)2": {"150 °C": {"times as long": [1, 10, 100], "Ir": [0.42, 0.79, 5.0]}, "175 °C": {"times as long": [1, 10, 100], "Ir": [1.1, 2.8, 14]}, "200 °C": {"times as long": [1, 10, 100], "Ir": [1.8, 5.0, 16]}, "225 °C": {"times as long": [1, 10, 100], "Ir": [2.8, 7.2, 22]}, "250 °C": {"times as long": [1, 10, 100], "Ir": [3.9, 9.0, 34]}, "275 °C": {"times as long": [1, 10, 100], "Ir": [5.1, 14, 39]}, "300 °C": {"times as long": [1, 10, 100], "Ir": [7.3, 19, 55]}, "325 °C": {"times as long": [1, 10, 100], "Ir": [12, 24, 120]}}, "C left in broken ligands by its first dose": [8.1, 9.5, 15, 13, 7.8, 12, 8.5], "at_125_°C_where_the_cycles_give_no_growth": {"left_on_each_nm2": {"N*": 5.9, "O*": 2.8, "CN*": 2.2, "CNH*": 2.0}, "most_limiting_step": "CH3NC(CH3)NCH2* → CH3NC(CH3)NCH2(g), in the dose and purge of Ir(Me-amd)(CO)2. Its barrier on the bare face is 3.77 eV. Made ten times faster both ways, it raises the growth a few cycles later from 0.14 to 0.42, the most of 27 tried that pile up no residue. Over the last 20 of 200 more cycles the mean growth is 0.38 with that haste, and 0.14 without."}}, "optB88-vdW": {"outcomes": {"50 °C": "no growth of Ir, with solid IrO2 favoured", "75 °C": "self-limited growth, with solid IrO2 favoured", "100 to 125 °C": "no growth of Ir, with solid IrO2 favoured", "150 to 175 °C": "no growth of Ir, with solid C favoured", "200 to 225 °C": "growth, with solid C favoured; the deposit rises steeply with a longer dose of Ir(Me-amd)(CO)2, to several layers", "250 to 275 °C": "growth; the deposit rises steeply with a longer dose of Ir(Me-amd)(CO)2, to several layers", "300 to 625 °C": "unlimited growth, with solid C favoured", "650 °C": "etching"}, "°C": [100, 150, 200, 250, 300, 350, 400], "Ir in a cycle": [0.036, 0.071, 1.9, 9.4, 61, 150, 410], "Ir from the precursor alone, with no sink for its carbon": [0.03, 0.064, 0.26, 1.4, 19, 120, 400], "Ir from the precursor alone, if its residues can form solids, and its carbon graphite, with no barrier": [0.03, 0.079, 0.9, 8.7, 76, 370, 1100], "atoms a nm² in a cycle with longer doses of Ir(Me-amd)(CO)2": {"200 °C": {"times as long": [1, 10, 100], "Ir": [1.9, 7.0, 53]}, "225 °C": {"times as long": [1, 10, 100], "Ir": [3.7, 21, 160]}, "250 °C": {"times as long": [1, 10, 100], "Ir": [9.4, 66, 330]}, "275 °C": {"times as long": [1, 10, 100], "Ir": [27, 160, 680]}}, "still_changing_in_the_last_cycle": "75 to 175 °C", "earlier_cycles_that_did_grow_where_the_last_doesn't,_if_ten_or_more": {"100 °C": 33, "125 °C": 25, "150 °C": 26, "175 °C": 46}, "C left in broken ligands by its first dose": [7.2, 12, 13, 9.6, 10, 10, 5.7], "at_50_°C_where_the_cycles_give_no_growth": {"left_on_each_nm2": {"O*": 10, "CH3C(N)NC*": 4.3, "CN*": 0.56, "NH*": 0.2}, "most_limiting_step": "CH3NC(CH3)NCH2* → CH3NC(CH3)NCH2(g), in the dose and purge of Ir(Me-amd)(CO)2. Its barrier on the bare face is 3.23 eV. Made ten times faster both ways, it raises the growth a few cycles later from 0.12 to 0.4, the most of 11 tried that pile up no residue. Over the last 20 of 200 more cycles the mean growth is 0.38 with that haste, and 0.11 without."}}, "RPBE": {"outcomes": {"50 to 125 °C": "etching", "150 °C": "etching, with solid C favoured", "175 to 225 °C": "etching", "250 to 275 °C": "etching, with solid C favoured", "300 to 650 °C": "etching"}, "°C": [100, 150, 200, 250, 300, 350, 400], "Ir in a cycle": [-38, -190, -310, -1100, -4400, -14000, -43000], "Ir from the precursor alone, with no sink for its carbon": [0, 0.019, 0.15, 0.12, 0.051, 0.049, 0.048], "Ir from the precursor alone, if its residues can form solids, and its carbon graphite, with no barrier": [0, 0.019, 0.22, 0.42, 1.0, 0.14, 0.14], "still_changing_in_the_last_cycle": "150 to 200 °C", "C left in broken ligands by its first dose": [0.17, 0.79, 1.4, 1.4, 1.7, 1.2, 0.97]}, "rev-vdW-DF2, if every adsorbate crowds every other": {"50 to 100 °C": "no growth of Ir, with solid IrO2 favoured", "125 to 225 °C": "no growth of Ir, with solid C favoured", "250 to 600 °C": "unlimited growth, with solid C favoured", "625 to 650 °C": "etching"}}, "one_simulated_cycle": {"about": "Cycle 4 of rev-vdW-DF2's simulation at 275 °C, on each nm². Only the largest amounts are given.", "doses": [{"dose": "Ir(Me-amd)(CO)2", "gases_given_off_less_taken_up": {"CO(g)": 23, "H2(g)": 16, "Ir(Me-amd)(CO)2(g)": -11, "HCN(g)": 6.6, "CH3NC(CH3)NCH2(g)": 5.8, "CH3CN(g)": 5.6}, "left_after_its_purge": {"N*": 3.8, "C*": 2.2, "CN*": 1.2, "CH*": 1.1, "CNH*": 0.19, "CHCNCH*": 0.071}}, {"dose": "O2", "gases_given_off_less_taken_up": {"O2(g)": -7.4, "CO2(g)": 1.7, "HCN(g)": 1.3, "NO(g)": 1.1, "N2(g)": 0.44, "H2O(g)": 0.084, "CH3CN(g)": 0.02}, "left_after_its_purge": {"O*": 10, "CN*": 2.0}}, {"dose": "NH3", "gases_given_off_less_taken_up": {"H2O(g)": 9.8, "NH3(g)": -7.7, "HCN(g)": 1.7, "H2(g)": 0.89, "N2(g)": 0.71, "NO(g)": 0.37, "O2(g)": 0.014}, "left_after_its_purge": {"N*": 5.9, "CN*": 0.31}}]}, "simulated_window_up_to_400_°C": {"rev-vdW-DF2": "300 °C", "r²SCAN+rVV10": "175 to 325 °C", "optB88-vdW": "none", "RPBE": "none", "agreement": "The functionals disagree on whether there is one.", "rev-vdW-DF2, if every adsorbate crowds every other": "none", "rev-vdW-DF2, if the steps whose tops weren't found have no barrier": "300 °C", "what the precursor's own deposition leaves of each window if its carbon can also become graphite with no barrier": {"rev-vdW-DF2": "none", "r²SCAN+rVV10": "175 to 225 °C"}, "caveat": "Within rev-vdW-DF2's window, a long dose of the precursor by itself favours solid C. It might go on decomposing on that solid, which the model can't show, so a real window may end far lower.", "solids_within_a_cycle": "At 275 °C rev-vdW-DF2 favours solid C after Ir(Me-amd)(CO)2, by 0.91 eV an atom; and IrO2 after O2, by 0.44 eV an atom. The model keeps such atoms on top, for another dose to remove, so a real film may be less pure, or that solid.", "self-limited growth, without the window's other conditions": {"rev-vdW-DF2": "150 to 200 and 300 °C", "r²SCAN+rVV10": "150 to 325 °C", "optB88-vdW": "75 °C", "RPBE": "none"}}}